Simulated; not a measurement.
{"material": "amorphous SiO₂/largely crystalline HfO₂ with an oxide layer of 75% Lu and 25% Sc", "family": "dipole layers between amorphous silica and largely crystalline hafnia", "design": {"dopant": "Sc", "codopant": "Lu", "share": 75}, "added_cations_1e14_per_cm2": {"Lu": 5.44, "Sc": 1.81}, "method": "Learned potentials made this structure. NEP89 quenched the two films, and PET-MAD relaxed them, and then, with every mass set to 25 u, melted the middle of the stack at 5000 K, held it at 3200 K for 4.5 ps, cooled it to 1400 K in 9 ps and then to 100 K, and relaxed it. r²SCAN at 500 eV (PAW, Γ point, dipole correction) then relaxed it for up to 12 steps, towards 0.12 eV/Å. Atoms tagged 0 stayed where the potentials put them, and those tagged 2 moved as one body. The undoped stacks' and crystalline oxides' values were calculated beforehand in the DFT code, with the same PAW files. A threshold shift is the vacuum step of a blank, which is the same stack with a layer of HfO₂, less this stack's.", "check_against_measurements": "This method missed its check: for six elements, differences between mean shifts were 0.32 V off, where 0.25 was allowed and predicting no change gives 0.44. That supports a large change's direction, and not its size. The other quantities are unchecked. No measured shift was compared for Lu. Measured with Sc alone, in other stacks: −0.05 V for a whole film of its oxide, with fixed charge taken out (Adachi et al., ECS Transactions 11(4), 157, 2007).", "limits": "There is no silicon channel, gate metal or fixed charge, and the layer was put at the interface by hand. The potentials have no explicit long-range electrostatics. PET-MAD's energies favour large dipoles more than r²SCAN's do, so it probably exaggerates differences between layers. The slab's free faces can set its gap. The melt's height is fixed by an assumed volume for each oxide, which the added thickness mostly repeats.", "note": "This is one small glass. Its step scatters from glass to glass by 0.6 to 1.2 V, depending on the layer, so only the mean of many is a prediction. A state's shares are as the DFT code divides it among the atoms, and another division would give other shares.", "zero_of_the_shifts": "The blank only adds HfO₂ to HfO₂, which should shift nothing, yet its vacuum step lies 0.26 ± 0.05 V from that of the stack with no layer, for an unknown cause. So the zero of these shifts is unsure by about that much, and those from the blank were mostly more negative than the measured ones. This layer's mean shift is negative from the blank and positive from the stack with no layer, so the calculation doesn't show which way it moves a threshold.", "threshold_shift_of_all_cells_V": {"mean": -0.256, "standard_error": 0.078, "cells": 124, "mean_from_the_stack_with_no_layer": 0.012}, "r2SCAN": {"vacuum_step_hafnia_less_silica_eV": 0.52, "slab_gap_eV": 3.47, "highest_filled_state_shares": {"Si": 0.0, "O": 0.94, "Hf": 0.04, "Lu": 0.02, "Sc": 0.0}, "lowest_empty_state_shares": {"Si": 0.33, "O": 0.65, "Hf": 0.0, "Lu": 0.03, "Sc": 0.0}, "threshold_shift_V": -2.298, "largest_force_left_eV_per_angstrom": 0.06, "dopants": {"Lu": {"effective_coordination_number": 5.08, "oxygen_bond_angstrom": 2.164, "share_of_its_oxygens_on_Si": 0.56, "share_of_its_oxygens_on_Hf": 0.52}, "Sc": {"effective_coordination_number": 5.83, "oxygen_bond_angstrom": 2.138, "share_of_its_oxygens_on_Si": 0.18, "share_of_its_oxygens_on_Hf": 0.82}}, "Si_O_Si_bridges": 41, "oxygens_on_one_Si": 13, "O_O_bonds": 0}, "structure_from_the_learned_potentials": {"cell_angstrom": [10.5, 10.5, 29.0], "elements": "Si O O Si O O O O O O O O O O Si O O O O Si O Si O Si O O O Si O O Si O Si Si O O O O O Si O O Si Si Si Si Si O O O O O O Si Si O O O Si Si Si Si O O O O O O Si Si O O O O O Hf O O Hf Hf O O O Hf Hf O Hf O Hf O O Hf O O O O O O O O O O Hf Hf O Hf O Hf Hf Hf O O Hf O O O O O O O O Hf O O O O O O Hf O O Hf O Hf Hf O Hf O Hf Hf Hf O O O O Lu O O O Lu O O O O O Lu Lu O O Sc Lu O Lu Sc", "tags": "01100000110010110111111101010010011001101110101111100110110000110000011012222112121222122211122222122121112111112111221112112121122211112221212211111111111111111111", "positions_angstrom": [[5.218, 5.362, 8.036], [2.558, 6.188, 14.033], [9.486, 3.208, 9.161], [4.324, 3.213, 6.147], [1.137, 1.319, 5.962], [6.629, 0.207, 6.165], [0.399, 10.289, 8.117], [4.559, 6.758, 7.477], [0.962, 4.919, 9.26], [3.972, 3.774, 16.157], [2.836, 3.386, 5.505], [2.194, 7.564, 6.692], [1.046, 8.779, 10.076], [7.838, 1.337, 8.282], [1.768, 3.559, 9.256], [9.215, 5.521, 10.397], [4.456, 1.588, 6.275], [9.068, 8.904, 9.908], [5.614, 6.907, 11.839], [10.003, 0.922, 11.971], [5.258, 5.45, 9.629], [4.31, 9.896, 9.487], [3.121, 0.055, 10.403], [6.084, 2.72, 11.581], [0.028, 6.51, 5.544], [9.572, 9.93, 12.431], [10.154, 7.907, 7.698], [9.69, 5.762, 11.994], [5.563, 3.87, 5.271], [4.366, 4.037, 7.569], [5.292, 2.782, 16.072], [4.326, 9.26, 6.324], [7.028, 4.199, 5.972], [9.816, 4.795, 9.108], [9.436, 7.357, 12.135], [3.38, 8.829, 8.689], [7.637, 2.713, 6.181], [5.287, 9.162, 10.522], [4.805, 1.814, 11.407], [1.472, 2.885, 6.241], [3.386, 5.631, 11.514], [7.353, 8.913, 11.966], [5.806, 8.512, 11.905], [0.607, 7.782, 6.374], [2.293, 5.31, 12.692], [0.201, 0.11, 6.495], [8.894, 8.745, 11.551], [5.677, 4.286, 11.938], [1.081, 0.613, 11.544], [6.91, 2.112, 12.811], [5.222, 9.066, 13.32], [1.792, 2.91, 7.833], [9.182, 0.542, 6.184], [4.979, 5.553, 11.23], [8.335, 2.122, 9.6], [9.522, 5.233, 7.594], [7.05, 2.824, 10.256], [2.366, 2.926, 10.491], [10.381, 8.952, 8.93], [7.81, 1.194, 6.68], [5.103, 0.162, 6.717], [3.623, 8.076, 7.263], [2.425, 3.741, 13.101], [9.114, 1.176, 10.634], [5.194, 0.178, 8.324], [0.514, 9.245, 5.66], [6.644, 5.122, 7.268], [0.252, 3.848, 5.768], [9.777, 5.136, 6.006], [1.886, 9.691, 11.128], [6.759, 3.527, 15.91], [8.309, 4.967, 5.285], [8.712, 1.989, 17.75], [5.478, 8.542, 21.905], [5.48, 5.823, 21.72], [1.982, 7.078, 23.302], [1.981, 5.824, 21.72], [5.564, 4.643, 18.209], [9.053, 6.007, 19.504], [5.476, 1.822, 23.294], [7.221, 9.896, 19.979], [3.727, 0.529, 23.658], [7.405, 9.681, 16.245], [7.228, 9.66, 22.191], [0.229, 4.415, 22.208], [1.976, 3.297, 21.912], [3.545, 8.429, 17.634], [7.225, 2.97, 23.728], [8.975, 1.822, 23.296], [8.978, 3.301, 21.915], [5.491, 2.1, 17.63], [1.862, 0.509, 16.174], [0.235, 9.842, 16.122], [7.227, 8.224, 23.724], [1.972, 0.574, 21.707], [8.982, 5.828, 21.726], [8.975, 0.575, 21.707], [1.98, 8.544, 21.904], [3.263, 9.599, 15.795], [0.226, 2.969, 23.729], [5.477, 0.571, 21.706], [7.351, 4.665, 20.047], [3.728, 4.412, 22.2], [2.022, 0.71, 19.581], [2.007, 4.597, 18.091], [5.436, 5.945, 19.674], [3.73, 8.226, 23.723], [1.908, 6.03, 19.563], [7.229, 3.416, 18.3], [0.273, 3.391, 17.749], [9.017, 7.469, 18.009], [3.67, 4.723, 20.136], [5.479, 7.076, 23.303], [0.231, 4.722, 19.981], [3.702, 9.886, 20.105], [2.029, 9.82, 18.074], [7.225, 0.528, 23.663], [3.732, 5.781, 23.675], [0.268, 10.0, 20.078], [8.214, 1.217, 14.798], [0.151, 1.969, 16.152], [3.729, 9.661, 22.187], [7.118, 1.934, 19.708], [1.759, 7.204, 17.744], [7.229, 5.781, 23.681], [6.971, 7.165, 19.357], [8.979, 8.547, 21.913], [5.362, 9.462, 18.102], [9.017, 0.937, 19.648], [5.479, 3.296, 21.909], [0.236, 5.782, 23.684], [1.975, 1.822, 23.295], [0.845, 4.455, 15.919], [5.374, 0.548, 19.552], [7.389, 8.788, 18.204], [8.932, 4.84, 13.049], [0.23, 9.662, 22.189], [0.224, 0.528, 23.664], [8.981, 7.079, 23.309], [9.102, 0.471, 16.373], [7.228, 4.415, 22.206], [3.891, 7.113, 16.147], [3.726, 2.97, 23.724], [0.233, 8.225, 23.722], [3.8, 1.821, 19.813], [6.444, 0.115, 14.51], [9.031, 4.528, 18.01], [2.409, 8.954, 12.425], [9.071, 10.004, 18.236], [8.008, 3.22, 14.116], [2.141, 1.342, 14.328], [3.863, 7.106, 19.203], [0.255, 1.998, 19.387], [0.8, 5.531, 12.094], [5.107, 1.57, 15.035], [3.401, 8.222, 14.22], [2.946, 1.814, 12.257], [9.966, 2.163, 12.974], [0.253, 7.218, 19.868], [2.602, 5.482, 16.181], [0.853, 3.015, 14.389], [2.2, 1.871, 17.71], [3.752, 3.365, 18.416], [0.239, 8.567, 18.373]]}, "structure_after_r2SCAN": {"cell_angstrom": [10.5, 10.5, 29.0], "elements": "Si O O Si O O O O O O O O O O Si O O O O Si O Si O Si O O O Si O O Si O Si Si O O O O O Si O O Si Si Si Si Si O O O O O O Si Si O O O Si Si Si Si O O O O O O Si Si O O O O O Hf O O Hf Hf O O O Hf Hf O Hf O Hf O O Hf O O O O O O O O O O Hf Hf O Hf O Hf Hf Hf O O Hf O O O O O O O O Hf O O O O O O Hf O O Hf O Hf Hf O Hf O Hf Hf Hf O O O O Lu O O O Lu O O O O O Lu Lu O O Sc Lu O Lu Sc", "tags": "01100000110010110111111101010010011001101110101111100110110000110000011012222112121222122211122222122121112111112111221112112121122211112221212211111111111111111111", "positions_angstrom": [[5.218, 5.362, 8.036], [2.586, 6.271, 13.923], [9.649, 3.205, 9.121], [4.324, 3.213, 6.147], [1.137, 1.319, 5.962], [6.629, 0.207, 6.165], [0.399, 10.289, 8.117], [4.559, 6.758, 7.477], [1.045, 5.0, 9.164], [4.051, 3.813, 15.828], [2.836, 3.386, 5.505], [2.194, 7.564, 6.692], [1.065, 8.8, 10.049], [7.838, 1.337, 8.282], [1.827, 3.628, 9.216], [9.298, 5.555, 10.356], [4.456, 1.588, 6.275], [9.07, 8.913, 9.895], [5.944, 6.885, 11.758], [10.097, 0.984, 11.85], [5.346, 5.448, 9.608], [4.365, 9.858, 9.477], [3.234, 0.008, 10.45], [6.192, 2.75, 11.365], [0.028, 6.51, 5.544], [9.722, 9.989, 12.365], [10.154, 7.907, 7.698], [9.831, 5.836, 11.924], [5.563, 3.87, 5.271], [4.366, 4.037, 7.569], [5.35, 2.82, 15.719], [4.326, 9.26, 6.324], [7.028, 4.199, 5.972], [9.899, 4.814, 9.086], [9.471, 7.406, 12.109], [3.38, 8.829, 8.689], [7.637, 2.713, 6.181], [5.418, 9.05, 10.375], [4.921, 1.875, 11.061], [1.472, 2.885, 6.241], [3.576, 5.812, 11.491], [7.44, 9.076, 11.991], [5.945, 8.5, 11.795], [0.607, 7.782, 6.374], [2.411, 5.412, 12.572], [0.201, 0.11, 6.495], [8.974, 8.812, 11.546], [5.782, 4.273, 11.901], [1.161, 0.702, 11.384], [7.039, 2.045, 12.514], [5.226, 9.085, 13.11], [1.792, 2.91, 7.833], [9.182, 0.542, 6.184], [5.15, 5.588, 11.21], [8.439, 2.166, 9.527], [9.522, 5.233, 7.594], [7.208, 3.02, 10.104], [2.498, 3.026, 10.422], [10.381, 8.952, 8.93], [7.81, 1.194, 6.68], [5.103, 0.162, 6.717], [3.623, 8.076, 7.263], [2.562, 3.842, 12.927], [9.156, 1.156, 10.536], [5.194, 0.178, 8.324], [0.514, 9.245, 5.66], [6.644, 5.122, 7.268], [0.252, 3.848, 5.768], [9.777, 5.136, 6.006], [1.904, 9.724, 11.099], [6.826, 3.565, 15.605], [8.309, 4.967, 5.285], [8.764, 1.994, 17.413], [5.592, 8.568, 21.527], [5.594, 5.849, 21.342], [2.096, 7.103, 22.924], [2.095, 5.85, 21.342], [5.665, 4.665, 17.846], [9.133, 6.042, 19.129], [5.59, 1.848, 22.916], [7.362, 9.926, 19.598], [3.841, 0.555, 23.28], [7.539, 9.684, 15.873], [7.342, 9.686, 21.813], [0.343, 4.44, 21.83], [2.09, 3.323, 21.534], [3.683, 8.551, 17.425], [7.339, 2.995, 23.35], [9.089, 1.848, 22.918], [9.092, 3.326, 21.537], [5.564, 2.092, 17.245], [1.959, 0.568, 15.88], [0.363, 9.885, 15.711], [7.341, 8.25, 23.346], [2.086, 0.599, 21.329], [9.096, 5.854, 21.348], [9.089, 0.601, 21.329], [2.094, 8.57, 21.526], [3.443, 9.73, 15.574], [0.34, 2.994, 23.352], [5.591, 0.597, 21.328], [7.449, 4.699, 19.678], [3.842, 4.438, 21.823], [2.116, 0.751, 19.232], [2.142, 4.636, 17.793], [5.55, 5.968, 19.306], [3.844, 8.251, 23.345], [2.037, 6.08, 19.23], [7.318, 3.439, 17.94], [0.37, 3.499, 17.508], [9.138, 7.486, 17.64], [3.797, 4.752, 19.775], [5.593, 7.102, 22.925], [0.325, 4.721, 19.552], [3.805, 9.878, 19.677], [2.077, 9.853, 17.742], [7.339, 0.553, 23.285], [3.846, 5.806, 23.297], [0.365, 10.022, 19.718], [8.308, 1.269, 14.504], [0.247, 2.024, 15.886], [3.843, 9.686, 21.809], [7.19, 1.968, 19.361], [1.882, 7.222, 17.398], [7.343, 5.806, 23.303], [7.081, 7.187, 18.961], [9.093, 8.572, 21.535], [5.514, 9.509, 17.752], [9.097, 0.948, 19.283], [5.593, 3.322, 21.531], [0.35, 5.807, 23.306], [2.089, 1.848, 22.917], [0.898, 4.557, 15.694], [5.496, 0.598, 19.19], [7.513, 8.813, 17.822], [9.165, 4.88, 12.997], [0.344, 9.688, 21.811], [0.338, 0.553, 23.286], [9.095, 7.105, 22.931], [9.242, 0.503, 16.035], [7.342, 4.44, 21.828], [4.052, 7.204, 15.949], [3.84, 2.996, 23.346], [0.347, 8.251, 23.344], [3.917, 1.839, 19.493], [6.567, 0.143, 14.182], [9.092, 4.565, 17.641], [2.337, 8.97, 12.403], [9.204, 10.013, 17.858], [8.06, 3.248, 13.852], [2.224, 1.425, 14.064], [3.957, 7.146, 18.913], [0.34, 2.011, 19.038], [0.95, 5.662, 11.905], [5.205, 1.666, 14.599], [3.481, 8.275, 14.098], [3.124, 1.876, 12.134], [10.042, 2.272, 12.772], [0.355, 7.226, 19.522], [2.661, 5.621, 15.991], [0.937, 3.133, 14.178], [2.325, 1.907, 17.402], [3.863, 3.38, 18.082], [0.34, 8.585, 18.039]]}, "run_times": ["melt and quench of 2 cells with the learned potential PET-MAD, 64 runs (164 atoms): 2,024 to 5,140 s each on 4 vCPUs (AMD EPYC, Intel Xeon).", "r²SCAN relaxation, 128 runs (164 atoms): 130 to 1,020 s each on 16 vCPUs (AMD EPYC, Intel Xeon).", "HSE06 single point, 4 runs (164 atoms): 425 to 596 s each on 16 vCPUs (AMD EPYC)."]}